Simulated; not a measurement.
{"formula": "LaBS3", "space_group": "Pna2_1", "property": "refractive index and optical absorption", "method": {"name": "r²SCAN by independent particles, moved to HSE06's gap, without excitons, local fields, phonons or spin–orbit coupling", "program": "dft", "known_error": "In our tests on 54 crystals with direct gaps over 1.2 eV, it missed the refractive index measured below the gap by 3% on average, while Abbe numbers were about a quarter too high, and absorption near the edge was often only half the measured."}, "notes": ["Local fields, which are strong in a molecule or a molecular ion, would lower the index most along its bonds, and can halve the birefringence. r²SCAN misplaces the f levels of La, so the transitions from or to them are unreliable.", "The onsets share the error of HSE06's gap. In our tests on 150 semiconductors to which it gave 1 to 4 eV, HSE06 missed the measured gap by 0.3 eV on average, and was up to about 1 eV too narrow in ionic ones.", "Coordinates of k are in the reciprocal axes of the conventional cell.", "The remaining notes are on the crystal's structure and ground state.", "The gap in r²SCAN is typically 20 to 30% too narrow, by our tests."], "values": {"refractive_index_at_long_wavelengths": 2.41, "electronic_permittivity": 5.8, "refractive_index_at_589_nm": 2.53, "refractive_index_at_589_nm_by_polarisation": {"along a": 2.46, "along b": 2.58, "along c": 2.56}, "birefringence_at_long_wavelengths": 0.101, "birefringence_at_589_nm": 0.113, "abbe_number": 15, "onset_of_direct_absorption_at_1_per_μm_eV": 3.5, "onset_above_band_gap_eV": 0.03, "onset_of_direct_absorption_at_10_per_μm_eV": 3.87, "direct_absorption_at_589_nm_per_μm": 0, "efficiency_of_an_ideal_solar_cell_0.5_μm_thick_by_direct_absorption_percent": 1.3}, "structure": {"cell": {"a": 7.805, "b": 6.04, "c": 9.033}, "sites": [["La", "4a", 0.1138, 0.0738, 0], ["B", "4a", 0.1479, 0.5939, 0.1719], ["S", "4a", 0.0052, 0.5896, 0.0149], ["S", "4a", 0.1719, 0.8347, 0.2917], ["S", "4a", 0.2034, 0.8659, 0.7037]], "relaxed_in": "r²SCAN", "starting_structure": "a guess, made by putting other elements into another crystal's structure, and relaxing or resizing it with learned potentials"}, "ground_state": {"method": "r²SCAN", "program": "dft", "energy_above_hull_meV_per_atom": 0, "magnetic_order": "none"}, "notes_on_the_results": {"notes": ["Every transition is moved up by 0.69 eV, which makes the least direct gap 3.49 eV, as in HSE06. That is also its band gap, to within 0.02 eV.", "The transition across r²SCAN's least direct gap, at the zone-boundary point k = (0, 0.5, 0.5), is weak: its Kane energy 2|p|²/m is 0.42 eV, as a mean over polarisations (0.49 along a, 0.19 along b and 0.56 along c). Several states lie at each end, and the Kane energy is summed over those at one end. The first transition at that point whose mean Kane energy is 1 eV or more lies 0.96 eV higher.", "The polarisations' onsets lie close together: their spread, from where one reaches 1 per μm to where all do, is 0.02 eV.", "Up to 10 eV, the mean ε₂, smoothed, has peaks of 8.1 at 5.9 eV and 6.4 at 9.3 eV."]}, "run_times": {"this_property": ["HSE06 single point with band energies (20 atoms, 36 k-points, bands at 9 k-points): 76 s on 16 vCPUs (AMD EPYC).", "r²SCAN single point with independent-particle optics, 2 runs (20 atoms, 54 k-points): 43 s (1 k-point for the optics, 86 empty bands) and 17 min (129 empty bands) on 4 vCPUs (AMD EPYC).", "Together these used 92 vCPU-minutes."]}}